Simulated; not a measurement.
{"formula": "Ca3Ir2Si3", "space_group": "Pnma", "property": "electric field gradients and quadrupole couplings", "method": {"name": "r²SCAN", "program": "dft", "known_error": "These runs use's own PAW data, which differ from the ground state's."}, "notes": ["The gradients are for atoms at rest. Vzz is the tensor's principal value of largest size. A coupling is the size of eQVzz/h, for the isotope's tabulated quadrupole moment Q (Stone, IAEA, INDC(NDS)-0833, 2021). A site's number counts its element's sites in the structure's order.", "Spin–orbit coupling is left out, which can move the gradients at and beside Ir. In our tests it moved some heavy elements' by next to nothing, and Bi's in Bi₂Se₃ by over half."], "caution": "Some of these results are doubtful; see the notes after them.", "structure": {"cell": {"a": 7.95, "b": 14.001, "c": 5.859}, "sites": [["Ca", "4c", 0.1931, 0.25, 0.1199], ["Ca", "8d", 0.0463, 0.1138, 0.6234], ["Ir", "8d", 0.1031, 0.5853, 0.8983], ["Si", "4c", 0.3509, 0.25, 0.5704], ["Si", "8d", 0.1827, 0.042, 0.1463]], "relaxed_in": "r²SCAN", "starting_structure": "a calculated one from the Alexandria database"}, "values": {"sites": {"Ca1": {"Vzz_1e21_V_per_m2": 4.57, "asymmetry": 0.15, "isotope": "43Ca", "quadrupole_coupling_size_MHz": 4.5, "highest_NQR_line_MHz": 0.963}, "Ca2": {"Vzz_1e21_V_per_m2": -3.1, "asymmetry": 0.46, "isotope": "43Ca", "quadrupole_coupling_size_MHz": 3.06, "highest_NQR_line_MHz": 0.641}, "Ir": {"Vzz_1e21_V_per_m2": 10.4, "asymmetry": 0.82, "Vzz_axis": "at 63° to its shortest bond (to Si)", "isotope": "191Ir", "quadrupole_coupling_size_MHz": 205, "highest_NQR_line_MHz": 114}, "Si1": {"Vzz_1e21_V_per_m2": 1.87, "asymmetry": 0.53}, "Si2": {"Vzz_1e21_V_per_m2": 6.42, "asymmetry": 0.75}}}, "ground_state": {"method": "r²SCAN", "program": "dft", "energy_above_hull_meV_per_atom": 31, "magnetic_order": "none"}, "notes_on_the_results": {"notes": ["By Löwdin's projections in the DFT code, Ir's d orbitals hold 8.11 electrons, and dxy + dx²−y² − (dxz + dyz)/2 − dz² is −0.02, with z along the axis of Vzz. These counts move charge from anions to cations, so they compare only between sites with like neighbours, and to about 0.03 electron. A positive imbalance makes Vzz more positive, but uneven p orbitals, which aren't counted, often outweigh it.", "The gradient at Ir is less sure than the known error says.", "At Ca1, Ca2, Si1 and Si2, a coarser mesh of k-points may change the gradient by up to a quarter, or by 0.04 × 10²¹ V/m² where it is small.", "Where the asymmetry is near 1, Vzz's sign and axis say little."]}, "run_times": {"this_property": ["r²SCAN single point with electric field gradients (32 atoms, 168 k-points): 95 s on 4 vCPUs (Intel Xeon).", "r²SCAN single point with electric field gradients on a coarser k-mesh as a check (32 atoms, 80 k-points): 53 s on 4 vCPUs (Intel Xeon).", "r²SCAN single point (32 atoms, 140 k-points): 54 s on 16 vCPUs (Intel Xeon).", "Together these used 24 vCPU-minutes."]}}